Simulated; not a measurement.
{"formula": "Cs2BaSrBr6", "space_group": "P2_1/c", "property": "relaxed structure and formation energy", "method": {"name": "r²SCAN+rVV10", "program": "dft"}, "notes": ["A learned potential took the relaxation's first steps, and DFT finished it. No distortion of lower symmetry was looked for, except any that an order of spins or orbitals brings, so the crystal may be unstable against one.", "The hull is built from a list of measured and predicted phases of these elements, in the same method. Most of those were relaxed by a learned potential and then loosely by DFT, which in a few left the potential's cell as it was.", "A label such as Br1 counts that element's sites, in the structure's order.", "The formation energy is relative to bcc Cs, bcc Ba, fcc Sr (ferromagnetic in r²SCAN+rVV10, unlike the real metal; the moments lower that metal by about 8 meV per Sr atom) and solid Br₂.", "Our list of phases has no other structure of this formula, so none was compared.", "The gap of a halide in r²SCAN+rVV10 is typically 25 to 35% too narrow, by our tests."], "structure": {"cell": {"a": 8.082, "b": 8.694, "c": 14.379, "beta": 124.02}, "sites": [["Cs", "4e", 0.2776, 0.0765, 0.7505], ["Ba", "2a", 0, 0, 0], ["Sr", "2d", 0.5, 0, 0.5], ["Br", "4e", 0.1628, 0.0228, 0.2568], ["Br", "4e", 0.2404, 0.6882, 0.0471], ["Br", "4e", 0.3685, 0.2016, 0.0488]], "relaxed_in": "r²SCAN+rVV10", "before_relaxation": {"source": "a calculated one from the Alexandria database", "space_group": "P2_1/c", "cell": {"a": 8.423, "b": 8.781, "c": 14.718, "beta": 124.73}, "sites": [["Cs", "4e", 0.2714, 0.063, 0.75], ["Ba", "2a", 0, 0, 0], ["Sr", "2d", 0.5, 0, 0.5], ["Br", "4e", 0.1614, 0.0296, 0.2571], ["Br", "4e", 0.258, 0.6996, 0.0486], ["Br", "4e", 0.3556, 0.2125, 0.0512]]}}, "values": {"formation_energy_eV_per_atom": -2.287, "energy_above_hull_meV_per_atom": 45, "cohesive_energy_eV_per_atom": 3.75, "band_gap_eV": 5.25, "gap_is_direct": false, "least_direct_gap_eV": 5.26, "density_g_per_cm3": 3.85, "volume_Å3_per_atom": 41.87, "magnetic_order": "none", "dimensions_of_bonding": 3, "is_polar": false, "nearest_neighbours_Å": {"Sr–Br": 3.01, "Ba–Br": 3.16, "Cs–Br": 3.6}, "neighbours": {"Cs": "8 Br at 3.60 to 4.09 Å [1 more Br at 4.66 Å]", "Ba": "6 Br (2 at 3.16 and 4 at 3.18 Å) [BaBr₆ octahedron]", "Sr": "6 Br (2 at 3.01, 2 at 3.02 and 2 at 3.03 Å) [SrBr₆ octahedron]", "Br1": "1 Sr at 3.01 Å, 1 Ba at 3.16 Å and 2 Cs at 3.61 and 3.62 Å", "Br2": "1 Sr at 3.02 Å, 1 Ba at 3.18 Å and 3 Cs (1 at 3.60, 1 at 3.89 and 1 at 4.09 Å)", "Br3": "1 Sr at 3.03 Å, 1 Ba at 3.18 Å and 3 Cs (1 at 3.62, 1 at 3.88 and 1 at 4.07 Å)"}, "lowest_mixture_of_other_formulas": [{"formula": "CsBa2Br5", "space_group": "P2_1/c", "share_of_atoms": 0.4, "formation_energy_eV_per_atom": -2.438, "structure_is_from": "the Materials Project"}, {"formula": "CsSr2Br5", "space_group": "P2_1/c", "share_of_atoms": 0.4, "formation_energy_eV_per_atom": -2.363, "structure_is_by_analogy": true}, {"formula": "CsBr", "space_group": "Pm-3m", "share_of_atoms": 0.2, "formation_energy_eV_per_atom": -2.06, "structure_is_from": "the Materials Project"}], "energy_above_that_mixture_meV_per_atom": 45}, "notes_on_the_results": {"notes": ["Through its 6 Br, Ba shares corners with 6 Sr. Through its 6 Br, Sr shares corners with 6 Ba. That count leaves out Cs.", "No moments survive from a start with parallel spins.", "The band gap is indirect, from a point near k = (0, 0.38, 0) to Γ. At their nearest, the two edges' k-points lie 0.28 Å⁻¹ apart. The least direct gap lies at Γ. Here k is in the reciprocal axes of the conventional cell."], "on_the_method": {"known_error": "On compounds with a large volume per atom in our tests, it missed measured formation enthalpies by 0.06 eV per atom and volumes by 1.7% on average. Its competing phases and elements may have used any of our builds. Put on one zero, their energies agreed within 0.13 meV per atom in nine of ten, but about one magnetic run in fifty ended in another state."}}, "run_times": {"relaxation_and_ground_state": ["The learned potential PET-MAD, first guess at the structure, which DFT may not use (20 atoms): 11 s on 4 vCPUs (AMD EPYC).", "r²SCAN+rVV10 single point (20 atoms, 12 k-points, spin-polarised): 11 s on 16 vCPUs (Intel Xeon).", "r²SCAN+rVV10 relaxation, 2 runs (20 atoms): 10 s (12 k-points, 6 steps) and 34 s (60 k-points, 2 steps) on 16 vCPUs (Intel Xeon).", "r²SCAN+rVV10 single point with band energies, 3 runs (20 atoms, 12 k-points): from 10 s (bands at 10 k-points) to 29 s (bands at 56 k-points) on 16 vCPUs, summing to 60 s.", "Together these used 31 vCPU-minutes."]}}